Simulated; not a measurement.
{"material": "amorphous Fe₇₃B₂₀Ni₇", "nominal_atomic_percent": {"B": 20.0, "Fe": 73.0, "Ni": 7.0}, "how_its_cells_were_made": "The learned potential PET-OMat-S 1.0 cooled 4 melts of about 100 atoms (starting temperature 2400 to 2600 K) at 66 to 71 K/ps, with its pressure corrected to DFT's, to 45% of their starting temperature, and then to 300 K in a few ps. VASP, in r²SCAN at one k-point, with collinear spin from a ferromagnetic start, then relaxed each glass's atoms and volume at 0 K. So fast a quench leaves more disorder than a real glass has, and the composition may really crystallise or unmix.", "cell": "Number 1 of 4. One cell's values scatter about the glass's.", "atoms_in_the_cell": {"B": 20, "Fe": 73, "Ni": 7}, "structure": {"method": "A learned potential's quench, relaxed in r²SCAN by VASP.", "cubic_cell_side_angstrom": 10.156, "positions_angstrom": {"B": [[4.96, 9.13, 0.05], [4.69, 2.84, 2.4], [6.85, 6.09, 7.77], [3.12, 0.26, 7.42], [5.44, 5.12, 4.67], [2.23, 0.67, 2.2], [0.68, 9.04, 0.28], [9.27, 7.9, 2.84], [9.19, 4.49, 9.86], [1.98, 3.63, 9.77], [4.56, 4.13, 7.94], [7.49, 2.57, 2.45], [0.6, 5.78, 7.23], [6.37, 8.95, 6.41], [8.0, 1.77, 9.18], [2.11, 6.14, 3.49], [6.35, 5.9, 1.07], [8.33, 3.8, 6.14], [9.6, 0.96, 5.38], [7.9, 8.59, 9.28]], "Fe": [[0.08, 2.48, 8.94], [9.28, 0.09, 9.38], [8.07, 6.31, 9.45], [4.5, 7.04, 0.4], [7.91, 6.37, 2.34], [4.23, 0.96, 1.11], [1.12, 1.01, 0.51], [8.8, 1.16, 3.43], [5.86, 1.06, 6.14], [7.71, 10.12, 5.28], [7.92, 7.61, 4.63], [8.01, 3.99, 8.31], [9.86, 5.92, 1.12], [7.66, 5.14, 4.62], [2.78, 2.95, 1.41], [1.18, 1.52, 6.8], [7.65, 4.26, 0.91], [2.28, 3.95, 7.7], [6.28, 4.18, 6.61], [9.96, 6.23, 3.95], [2.32, 6.9, 7.29], [6.04, 1.13, 3.07], [5.65, 8.99, 4.43], [5.74, 6.69, 3.17], [7.59, 9.22, 2.66], [1.63, 5.37, 5.42], [3.29, 5.41, 9.34], [6.18, 2.36, 8.41], [1.13, 7.62, 2.22], [9.99, 7.66, 8.67], [9.07, 8.22, 0.79], [0.13, 7.44, 6.17], [1.42, 9.62, 8.63], [7.4, 2.6, 4.72], [9.66, 9.77, 6.96], [8.95, 3.95, 2.87], [1.31, 0.59, 4.4], [2.79, 9.21, 0.84], [4.66, 6.28, 7.66], [0.74, 2.08, 2.69], [3.65, 4.62, 3.47], [8.52, 1.9, 7.02], [3.33, 9.51, 3.41], [6.13, 6.78, 5.91], [8.03, 7.99, 7.23], [4.95, 2.88, 4.72], [0.34, 3.55, 0.93], [2.28, 2.97, 5.16], [5.92, 4.96, 9.31], [3.87, 6.76, 4.85], [0.07, 3.85, 6.93], [4.67, 4.7, 1.25], [9.8, 9.09, 4.5], [6.09, 2.47, 0.74], [3.91, 4.68, 6.03], [1.87, 7.95, 4.52], [8.72, 1.66, 1.06], [2.2, 5.35, 1.32], [3.54, 8.53, 8.68], [6.8, 0.13, 0.26], [0.72, 5.2, 9.14], [6.24, 4.14, 2.92], [2.52, 1.59, 8.96], [8.7, 5.78, 6.74], [1.18, 4.32, 3.19], [5.96, 8.16, 8.43], [4.28, 8.68, 6.44], [7.22, 0.09, 7.93], [3.98, 2.33, 7.05], [4.76, 0.49, 8.75], [0.2, 9.79, 2.22], [1.78, 7.25, 9.98], [9.95, 2.96, 4.87]], "Ni": [[4.13, 3.1, 9.55], [1.85, 9.28, 6.34], [3.58, 0.65, 5.44], [6.7, 7.85, 0.66], [5.17, 8.99, 2.05], [3.45, 7.22, 2.44], [3.32, 1.81, 3.38]]}}, "density": {"method": "The volume that VASP's r²SCAN gave after the learned potential's quench.", "known_error": "Against 31 measured amorphous metals it was 3% high on average, and its root-mean-square error in a change was 9%.", "g_per_cm3": 7.46}}